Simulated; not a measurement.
{"series": "A free film of a compound in the phase antipolar orthorhombic (Pbca) with (100) faces, 8 layers of cations thick, at its crystal's own lattice, bare", "what_changes": "the compound", "about": "These values are gathered from the members' own records, and the series may have further members that aren't given here. A pair of members is compared in the methods that have both. The methods disagree on it if two put it in opposite orders, each by more than any stated margin, and it's otherwise too close to tell if one is within that margin. Signs are counted likewise. A percentage is null where the mean size is within the margin. Agreement between methods doesn't show that they're right.", "quantities": [{"quantity": "the mean surface energy of its two faces, in J/m²", "methods_and_checks": ["Single points, in VASP unless another code is named, on r²SCAN+rVV10 structures that the learned potential PET-MAD searched, at 0 K with static nuclei. One-shot HSE06 is HSE06's energy and levels on r²SCAN+rVV10's orbitals, without self-consistency. r²SCAN+rVV10's bare surface energies, as means over Wulff shapes, against 17 measured on oxides, nearly all by calorimetry on powders: 28% off on average (our mark is 25%), and 7 are too large in size; the changes between them are 79% off (mark 50%), and 37 of 49 go the right way. This missed our marks. The measurements disagree too: monoclinic ZrO2 has 3.45 J/m² by its heat of solution (Radha et al., 2009), and 1.93 by that of adsorbing water (Drazin and Castro, 2015). r²SCAN+rVV10's shifts of the outer atoms, against 18 from diffraction on TiO2, Al2O3, MgO and ZnO: 64% off on average (our mark is 40%), and 12 are too large in size; 16 of 18 have the right sign. This missed our marks. A search with twice the effort, from another seed, found a lower form, by over 0.02 J/m², in 0 of 40 bare films that keep their phase. The largest gain was 0.00 J/m², or 0% of their mean surface energy. The records give the forms so found, but a film with no such start may have missed as much."], "members": [{"member": "HfO2", "r²SCAN+rVV10": 2.371, "r²SCAN": 2.111, "PBEsol": 1.948, "LDA": 2.17, "one-shot HSE06": 1.956, "HSE06": 1.949}, {"member": "ZrO2", "r²SCAN+rVV10": 2.117, "r²SCAN": 1.876, "PBEsol": 1.726, "LDA": 1.951, "one-shot HSE06": 1.754, "HSE06": 1.751}, {"member": "Hf0.5Zr0.5O2", "r²SCAN+rVV10": 2.233, "r²SCAN": 1.983, "PBEsol": 1.829, "LDA": 2.052, "one-shot HSE06": 1.846, "HSE06": 1.841}], "agreement": {"margin": 0.02, "all methods": {"on_each_member's_sign": {"agree": 3, "disagree": 0}, "on_each_pair's_order": {"agree": 3, "disagree": 0}}, "r²SCAN against r²SCAN+rVV10": {"on_each_member's_sign": {"agree": 3, "disagree": 0}, "on_each_pair's_order": {"agree": 3, "disagree": 0}, "mean_difference": -0.25, "mean_absolute_difference_as_percent_of_the_mean_size": 11.2, "mean_absolute_difference_in_changes_between_members_as_percent_of_their_mean_size": 7.5}, "PBEsol against r²SCAN+rVV10": {"on_each_member's_sign": {"agree": 3, "disagree": 0}, "on_each_pair's_order": {"agree": 3, "disagree": 0}, "mean_difference": -0.406, "mean_absolute_difference_as_percent_of_the_mean_size": 18.1, "mean_absolute_difference_in_changes_between_members_as_percent_of_their_mean_size": 12.6}, "LDA against r²SCAN+rVV10": {"on_each_member's_sign": {"agree": 3, "disagree": 0}, "on_each_pair's_order": {"agree": 3, "disagree": 0}, "mean_difference": -0.183, "mean_absolute_difference_as_percent_of_the_mean_size": 8.2, "mean_absolute_difference_in_changes_between_members_as_percent_of_their_mean_size": 13.8}, "one-shot HSE06 against r²SCAN+rVV10": {"on_each_member's_sign": {"agree": 3, "disagree": 0}, "on_each_pair's_order": {"agree": 3, "disagree": 0}, "mean_difference": -0.388, "mean_absolute_difference_as_percent_of_the_mean_size": 17.3, "mean_absolute_difference_in_changes_between_members_as_percent_of_their_mean_size": 20.5}, "HSE06 against r²SCAN+rVV10": {"on_each_member's_sign": {"agree": 3, "disagree": 0}, "on_each_pair's_order": {"agree": 3, "disagree": 0}, "mean_difference": -0.393, "mean_absolute_difference_as_percent_of_the_mean_size": 17.6, "mean_absolute_difference_in_changes_between_members_as_percent_of_their_mean_size": 22.0}}}, {"quantity": "the film's energy over the compound's usual crystal, in meV per cation", "methods_and_checks": ["Single points, in VASP unless another code is named, on r²SCAN+rVV10 structures that the learned potential PET-MAD searched, at 0 K with static nuclei. One-shot HSE06 is HSE06's energy and levels on r²SCAN+rVV10's orbitals, without self-consistency. r²SCAN+rVV10's bare surface energies, as means over Wulff shapes, against 17 measured on oxides, nearly all by calorimetry on powders: 28% off on average (our mark is 25%), and 7 are too large in size; the changes between them are 79% off (mark 50%), and 37 of 49 go the right way. This missed our marks. The measurements disagree too: monoclinic ZrO2 has 3.45 J/m² by its heat of solution (Radha et al., 2009), and 1.93 by that of adsorbing water (Drazin and Castro, 2015). r²SCAN+rVV10's shifts of the outer atoms, against 18 from diffraction on TiO2, Al2O3, MgO and ZnO: 64% off on average (our mark is 40%), and 12 are too large in size; 16 of 18 have the right sign. This missed our marks. A search with twice the effort, from another seed, found a lower form, by over 0.02 J/m², in 0 of 40 bare films that keep their phase. The largest gain was 0.00 J/m², or 0% of their mean surface energy. The records give the forms so found, but a film with no such start may have missed as much."], "members": [{"member": "HfO2", "r²SCAN+rVV10": 510.3, "r²SCAN": 477.1, "PBEsol": 441.9, "LDA": 474.0, "one-shot HSE06": 458.2, "HSE06": 457.7}, {"member": "ZrO2", "r²SCAN+rVV10": 463.0, "r²SCAN": 431.4, "PBEsol": 401.4, "LDA": 433.8, "one-shot HSE06": 420.8, "HSE06": 420.7}, {"member": "Hf0.5Zr0.5O2", "r²SCAN+rVV10": 483.7, "r²SCAN": 451.3, "PBEsol": 419.3, "LDA": 451.4, "one-shot HSE06": 436.8, "HSE06": 436.4}], "agreement": {"margin": 3.0, "all methods": {"on_each_member's_sign": {"agree": 3, "disagree": 0}, "on_each_pair's_order": {"agree": 3, "disagree": 0}}, "r²SCAN against r²SCAN+rVV10": {"on_each_member's_sign": {"agree": 3, "disagree": 0}, "on_each_pair's_order": {"agree": 3, "disagree": 0}, "mean_difference": -32.4, "mean_absolute_difference_as_percent_of_the_mean_size": 6.7, "mean_absolute_difference_in_changes_between_members_as_percent_of_their_mean_size": 3.4}, "PBEsol against r²SCAN+rVV10": {"on_each_member's_sign": {"agree": 3, "disagree": 0}, "on_each_pair's_order": {"agree": 3, "disagree": 0}, "mean_difference": -64.8, "mean_absolute_difference_as_percent_of_the_mean_size": 13.3, "mean_absolute_difference_in_changes_between_members_as_percent_of_their_mean_size": 14.4}, "LDA against r²SCAN+rVV10": {"on_each_member's_sign": {"agree": 3, "disagree": 0}, "on_each_pair's_order": {"agree": 3, "disagree": 0}, "mean_difference": -32.6, "mean_absolute_difference_as_percent_of_the_mean_size": 6.7, "mean_absolute_difference_in_changes_between_members_as_percent_of_their_mean_size": 15.0}, "one-shot HSE06 against r²SCAN+rVV10": {"on_each_member's_sign": {"agree": 3, "disagree": 0}, "on_each_pair's_order": {"agree": 3, "disagree": 0}, "mean_difference": -47.1, "mean_absolute_difference_as_percent_of_the_mean_size": 9.7, "mean_absolute_difference_in_changes_between_members_as_percent_of_their_mean_size": 20.9}, "HSE06 against r²SCAN+rVV10": {"on_each_member's_sign": {"agree": 3, "disagree": 0}, "on_each_pair's_order": {"agree": 3, "disagree": 0}, "mean_difference": -47.4, "mean_absolute_difference_as_percent_of_the_mean_size": 9.8, "mean_absolute_difference_in_changes_between_members_as_percent_of_their_mean_size": 21.8}}}, {"quantity": "the film's gap, in eV", "methods_and_checks": ["Single points, in VASP unless another code is named, on r²SCAN+rVV10 structures that the learned potential PET-MAD searched, at 0 K with static nuclei. One-shot HSE06 is HSE06's energy and levels on r²SCAN+rVV10's orbitals, without self-consistency. The crystals' ionisation energies in HSE06, one-shot or self-consistent, against 9 from photoemission on oxides and GaN: 7% off on average (our mark is 10%), and 3 are too large in size; the changes between them are 71% off (mark 50%), and 24 of 27 go the right way. This missed our marks. A search with twice the effort, from another seed, found a lower form, by over 0.02 J/m², in 0 of 40 bare films that keep their phase. The largest gain was 0.00 J/m², or 0% of their mean surface energy. The records give the forms so found, but a film with no such start may have missed as much. One-shot gaps are wider than self-consistent ones by 10% in TiO2, 32% in CeO2, and within 5% of them in our other compounds that had both."], "members": [{"member": "HfO2", "r²SCAN+rVV10": 4.31, "one-shot HSE06": 5.49, "HSE06": 5.38}, {"member": "ZrO2", "r²SCAN+rVV10": 4.06, "one-shot HSE06": 5.26, "HSE06": 5.15}, {"member": "Hf0.5Zr0.5O2", "r²SCAN+rVV10": 4.12, "one-shot HSE06": 5.33, "HSE06": 5.22}], "agreement": {"margin": 0.05, "all methods": {"on_each_member's_sign": {"agree": 3, "disagree": 0}, "on_each_pair's_order": {"agree": 3, "disagree": 0}}, "one-shot HSE06 against r²SCAN+rVV10": {"on_each_member's_sign": {"agree": 3, "disagree": 0}, "on_each_pair's_order": {"agree": 3, "disagree": 0}, "mean_difference": 1.2, "mean_absolute_difference_as_percent_of_the_mean_size": 28.7, "mean_absolute_difference_in_changes_between_members_as_percent_of_their_mean_size": 12.0}, "HSE06 against r²SCAN+rVV10": {"on_each_member's_sign": {"agree": 3, "disagree": 0}, "on_each_pair's_order": {"agree": 3, "disagree": 0}, "mean_difference": 1.09, "mean_absolute_difference_as_percent_of_the_mean_size": 26.1, "mean_absolute_difference_in_changes_between_members_as_percent_of_their_mean_size": 12.0}}}, {"quantity": "the crystal's ionisation energy through the film's faces, as their mean, in eV", "methods_and_checks": ["Single points, in VASP unless another code is named, on r²SCAN+rVV10 structures that the learned potential PET-MAD searched, at 0 K with static nuclei. One-shot HSE06 is HSE06's energy and levels on r²SCAN+rVV10's orbitals, without self-consistency. The crystals' ionisation energies in HSE06, one-shot or self-consistent, against 9 from photoemission on oxides and GaN: 7% off on average (our mark is 10%), and 3 are too large in size; the changes between them are 71% off (mark 50%), and 24 of 27 go the right way. This missed our marks. A search with twice the effort, from another seed, found a lower form, by over 0.02 J/m², in 0 of 40 bare films that keep their phase. The largest gain was 0.00 J/m², or 0% of their mean surface energy. The records give the forms so found, but a film with no such start may have missed as much. One-shot gaps are wider than self-consistent ones by 10% in TiO2, 32% in CeO2, and within 5% of them in our other compounds that had both."], "members": [{"member": "HfO2", "r²SCAN+rVV10": 7.97, "one-shot HSE06": 8.73, "HSE06": 8.72}, {"member": "ZrO2", "r²SCAN+rVV10": 7.74, "one-shot HSE06": 8.5, "HSE06": 8.5}, {"member": "Hf0.5Zr0.5O2", "r²SCAN+rVV10": 7.82, "one-shot HSE06": 8.58, "HSE06": 8.58}], "agreement": {"margin": 0.05, "all methods": {"on_each_member's_sign": {"agree": 3, "disagree": 0}, "on_each_pair's_order": {"agree": 3, "disagree": 0}}, "one-shot HSE06 against r²SCAN+rVV10": {"on_each_member's_sign": {"agree": 3, "disagree": 0}, "on_each_pair's_order": {"agree": 3, "disagree": 0}, "mean_difference": 0.76, "mean_absolute_difference_as_percent_of_the_mean_size": 9.7, "mean_absolute_difference_in_changes_between_members_as_percent_of_their_mean_size": 0.0}, "HSE06 against r²SCAN+rVV10": {"on_each_member's_sign": {"agree": 3, "disagree": 0}, "on_each_pair's_order": {"agree": 3, "disagree": 0}, "mean_difference": 0.757, "mean_absolute_difference_as_percent_of_the_mean_size": 9.6, "mean_absolute_difference_in_changes_between_members_as_percent_of_their_mean_size": 4.3}}}, {"quantity": "the mean surface stress, in N/m", "methods_and_checks": ["Single points, in VASP unless another code is named, on r²SCAN+rVV10 structures that the learned potential PET-MAD searched, at 0 K with static nuclei. One-shot HSE06 is HSE06's energy and levels on r²SCAN+rVV10's orbitals, without self-consistency. It hasn't been checked against measurements. A search with twice the effort, from another seed, found a lower form, by over 0.02 J/m², in 0 of 40 bare films that keep their phase. The largest gain was 0.00 J/m², or 0% of their mean surface energy. The records give the forms so found, but a film with no such start may have missed as much."], "members": [{"member": "HfO2", "r²SCAN+rVV10": -0.68}, {"member": "ZrO2", "r²SCAN+rVV10": -0.78}, {"member": "Hf0.5Zr0.5O2", "r²SCAN+rVV10": -0.79}]}]}